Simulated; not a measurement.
{"formula": "LiYbPb", "space_group": "P-6m2", "property": "a calculation that gave no result", "of": {"calculation": "harmonic phonons", "settings": {"functional": "r2SCAN", "listed": true}}, "method": {"name": "harmonic phonons, for the crystal as relaxed in r²SCAN", "program": "dft"}, "notes": ["The remaining notes are on the crystal's structure and ground state.", "r²SCAN binds trivalent Yb too weakly, by about 0.6 eV for each Yb atom beyond its usual error, and divalent YbCl₂ by 0.4, in our tests against measurement. It also puts Yb's filled 4f levels too high, which narrows the gap of a compound of divalent Yb or closes it."], "caution": "The crystal's structure or ground state is in some doubt; see the notes after the results.", "structure": {"cell": {"a": 4.872, "c": 10.8}, "sites": [["Li", "1a", 0, 0, 0], ["Li", "2h", "1/3", "2/3", 0.3052], ["Yb", "1f", "2/3", "1/3", 0.5], ["Yb", "2i", "2/3", "1/3", 0.1666], ["Pb", "1c", "1/3", "2/3", 0], ["Pb", "2g", 0, 0, 0.344]], "relaxed_in": "r²SCAN", "starting_structure": "a measured one from the Crystallography Open Database"}, "ground_state": {"method": "r²SCAN", "program": "dft", "energy_above_hull_meV_per_atom": 0, "magnetic_order": "antiferromagnetic"}, "notes_on_the_results": {"notes": ["It was stopped before it finished.", "The remaining notes are on the crystal's structure and ground state.", "Learned potentials relaxed some other structures of this formula and put them higher, and DFT didn't calculate them, so one may still be lower.", "DFT often gives a metal weak moments that the real one lacks, so this one's may not be real.", "Spin–orbit coupling takes the ground state's density of states at the Fermi level from 1.24 to 4.25 per eV per atom. So large a change may come from a sharp peak, and is then unreliable.", "Spin–orbit coupling takes the ground state's largest spin moment from 0.21 to 0.14 μB."]}, "run_times": {"this_calculation": ["r²SCAN single point, with its SCF unconverged, 95 runs (spin-polarised): from 7.3 min (18 atoms, 168 k-points) to 2.1 h (36 atoms, 84 k-points) on 16 vCPUs, summing to 69 h.", "r²SCAN single point, 2 runs (18 atoms, 168 k-points, spin-polarised): 73 min to 1.8 h each on 32 vCPUs (Intel Xeon).", "Together these used 1206 vCPU-hours."]}}